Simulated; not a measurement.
{"formula": "Hf2TiNi2Pd2As4", "space_group": "Pm", "property": "band gap", "method": {"name": "HSE06, without phonons or spin–orbit coupling, but for the values that name the coupling", "program": "dft", "known_error": "In our tests HSE06 closed several narrow gaps, of up to 0.3 eV, and an optical one of 0.75 eV. A zero can also be false where the real crystal has a lower symmetry."}, "values": {"band_gap_eV": 0.0, "band_gap_with_spin_orbit_eV": 0.0}, "structure": {"cell": {"a": 6.424, "b": 3.792, "c": 7.429, "beta": 90.9}, "sites": [["Hf", "1a", 0, 0, 0], ["Hf", "1b", 0.0788, 0.5, 0.3765], ["Ti", "1a", 0.5131, 0, 0.8713], ["Ni", "1a", 0.9092, 0, 0.6259], ["Ni", "1b", 0.7046, 0.5, 0.1217], ["Pd", "1a", 0.4075, 0, 0.255], ["Pd", "1b", 0.1661, 0.5, 0.7464], ["As", "1a", 0.3213, 0, 0.5737], ["As", "1a", 0.7898, 0, 0.3177], ["As", "1b", 0.3104, 0.5, 0.0571], ["As", "1b", 0.769, 0.5, 0.7931]], "relaxed_in": "r²SCAN", "starting_structure": "a calculated one from the Open Quantum Materials Database"}, "ground_state": {"method": "r²SCAN", "program": "dft", "energy_above_hull_meV_per_atom": 37, "band_gap_eV": 0.0, "band_gap_with_spin_orbit_eV": 0.0, "magnetic_order": "none"}, "notes_on_the_results": {"notes": ["The valence and conduction bands overlap, by at least 0.36 eV.", "When HSE06 is made self-consistent with spin–orbit coupling, any gap is still under 0.05 eV."]}, "run_times": {"this_property": ["HSE06 single point with band energies (11 atoms, 105 k-points, bands at 15 k-points): 98 s on 16 vCPUs (Intel Xeon).", "HSE06+SOC single point with band energies (11 atoms, 105 k-points, bands at 4 k-points): 6.6 min on 32 vCPUs (Intel Xeon).", "Together these used 4.0 vCPU-hours."]}}